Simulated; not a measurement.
{"subject": "A step of wet etching: the Si–O bond of Si(OPO(OH)₂)(OSiH₃)₂–OSiH₃, attacked in water by HF, with 3 further water molecules", "context": "The cluster is a free molecule that stands for one site of SiO₂, with no lattice to hold it. The etchant is met in dilute HF. Clusters and etchants are crossed systematically, so this needn't be a workable etch, and one step's rate isn't a film's etch rate.", "cluster_smiles": "O=P(O)(O)O[Si:1](O[SiH3])(O[SiH3])[O:2][SiH3]", "etchant_smiles": "[FH:3]", "numbered_atoms": "1 is the centre, 2 leaves it, and 3 or an atom like it attacks. Protons on N, O, S and halogens are free to move, so the names are of the starting forms.", "total_charge": 0, "method": {"search": "A learned potential (OrbMol-v2), with a correction for the solvent that we fitted to DFT, searched at random for the complexes, intermediates and saddles, with protons passing directly or by way of the other molecules. It kept only paths on which the named etchant breaks the named bond, though a water may bind the centre too, and which leave the cluster's other bonds whole. So an attack by another of the molecules, on another bond or on a capping group may be faster. Most of that search ran on a quicker network that we taught to copy the potential, which then refined the lowest. All structures are closed shells, so no path by way of radicals, or of the solid's own electrons and holes, was searched.", "structures_and_vibrations": "B3LYP-D4 in PySCF, in a C-PCM continuum of water with SMD's radii (but at least 2 Å for metals), then converged the lowest candidates, followed each saddle downhill to both its ends by relaxations in short steps, and gave the vibrations, by differences of its forces. Its basis is def2-SVP on H to F, and def2-TZVP on heavier atoms without the main groups' f functions, with diffuse functions on N, chalcogens and halogens. Every structure, vibration and energy here is from DFT or beyond. ", "energies": "Final energies are single points by PySCF, in the def2-TZVPD basis with density fitting, in SMD's continuum of water at 25 °C, with SMD18's radii for Br and I and at least 2 Å for each metal. Elements past Kr have def2's scalar-relativistic core potentials, and there is no other relativity, no spin–orbit coupling and no counterpoise correction. The second continuum is C-PCM, with 1.2 times the van der Waals radii (1.32 Å for H, and at least 2.4 Å for metals) and no surface tensions. The values in a vacuum are on the same structures. There most ions with two or more negative charges don't bind their last electrons, which only the basis holds in. CCSD(T) is a composite estimate of its basis limit in a vacuum, with ωB97M-V's solvation energy added: Hartree–Fock in quadruple zeta, MP2's correlation extrapolated from triple and quadruple zeta (both by PySCF), and Psi4's DLPNO-CCSD(T) less its local MP2 in triple zeta, with its normal cut-offs, but for a tight one on pairs and looser ones on triples. The bases are jun-cc-pV(n+d)Z for H, B to F and Al to Cl, cc-pwCVnZ for the d block, and aug-cc-pwCVnZ less its highest diffuse shell for the heavier p block, with core potentials from Cu on. The d block's outer cores and the heavier p block's d shells are correlated, and other cores are frozen. On 14 small reactions of ours, the local approximation was 0.014 eV (0.6% of their mean size) from canonical CCSD(T) on average, and at most 0.04 eV (3%), and bound every complex a little too weakly.", "charges_and_bond_orders": "Charges, Wiberg's bond orders (both in intrinsic atomic orbitals) and frontier levels are ωB97M-V's in SMD. Atoms are numbered by their lines in that point's own structure, and angles are in degrees.", "free_energies": "A free energy adds to each method's energy the zero-point and thermal terms of a rigid rotor and harmonic oscillator, with Grimme's free-rotor entropy for soft modes, at 1 mol/L. Each state is the lowest arrangement that was found for it, with no symmetry number or entropy of conformers, so values are for one bond. Changes of conformer and of hydrogen bonds, the moves of protons away from an intermediate's centre or within the reactants' and products' complexes, and a metal's uptake of water are all taken to be fast.", "barriers_and_rates": "The barrier is the largest rise in free energy along the path, from the separate reactants, their complex, or any intermediate that is reached before that rise's top. B3LYP-D4, with estimated thermal terms, judges which minima off the path are so reached. But where such a minimum seemed deep enough to raise the barrier, and its way in lay within about 30 kJ/mol of that top, ωB97M-V at 25 °C settles it for all methods. Every method's barrier is along the path that is lowest by ωB97M-V, which needn't be its own lowest. Rates are Eyring's, with no tunnelling or recrossing. The continuum is that of pure water at 25 °C at every temperature, which is a rough stand-in for a hot or concentrated bath, and its own entropy is counted in the energy. Bringing molecules together costs a gas's entropy here, so a barrier from the separate reactants probably grows too fast with temperature, by roughly 15 kJ/mol in 100 K, and these rates give no reliable activation energy."}, "known_errors": "These calculations missed their check against measurements, in every method. On 31 measured rates of molecules in water, ωB97M-V's barriers are 13 kJ/mol (17%) off on average, which is over a hundredfold in rate. It orders 49 of 53 clearly different pairs of molecules' rates rightly, but its differences are about as far off as the measured ones are large. Against 19 etch rates of Si, Ge and their compounds, each taken as one site's barrier, it's 27 kJ/mol (30%) off, and orders only 16 of 21 clear pairs rightly, so it doesn't predict selectivities. Its 22 activation energies are 30 kJ/mol (51%) too low on average. No molecule tested an oxidation, fluoride's attack on Si, or any bond of Si or Ge but Si–O, and nothing tested HfO₂, ZrO₂, a low-k film or any III–V compound but AlN. For Si–O bonds, ωB97M-V's barriers are 13 kJ/mol (19%) too high on average for four methylsiloxanes with H₃O⁺ and OH⁻, but 30 (30%) too low against six etch rates of silica. In our own tests, three new searches in place of the one, with an earlier and less thorough way of following them up, moved 102 barriers by 4 kJ/mol (6%) on average, 13 of them by over 10, and by at most 26. Converging and vibrating the structures again in a triple-zeta basis on every atom moved 21 smaller cases' barriers by 1.2 kJ/mol (1.4%) on average, and by at most 4. The forces leave out the grid's response. Adding it, on a finer grid, moved 34 structures' free energies by 0.3 kJ/mol on average (0.4% of a typical barrier), and by at most 3.", "separate_reactants": {"about": "The zero of every level is the cluster alone at 1 mol/L, and the etchant together with its waters at 1 mol/L, each in the continuum.", "cluster": {"centre": "Si6", "centre's_charge": 1.96, "centre's_neighbours": [{"atoms": "Si6–O11", "group": "O(Si), which leaves", "length_ang": 1.607, "bond_order": 0.76, "charge": -1.01, "hydrogen_bonds_accepted": 0}, {"atoms": "Si6–O5", "group": "O(P)", "length_ang": 1.663, "bond_order": 0.63, "charge": -0.97, "hydrogen_bonds_accepted": 0, "angle_from_the_leaving_atom": 109}, {"atoms": "Si6–O7", "group": "O(Si)", "length_ang": 1.601, "bond_order": 0.77, "charge": -1.01, "hydrogen_bonds_accepted": 0, "angle_from_the_leaving_atom": 110}, {"atoms": "Si6–O9", "group": "O(Si)", "length_ang": 1.608, "bond_order": 0.75, "charge": -1.01, "hydrogen_bonds_accepted": 0, "angle_from_the_leaving_atom": 112}], "highest_filled_eV": -11.178, "lowest_empty_eV": 0.63}, "etchant_with_its_waters": {"molecules": "HF + 3 H₂O", "highest_filled_eV": -11.694}}, "mechanism": "associative: the centre takes a new group, and the bond breaks afterwards", "lowest_path_found": [{"point": "the reactants' complex", "molecules": "Si₄H₁₁PO₇ + HF + 3 H₂O", "free_energy_at_25_C_kJ_per_mol": {"ωB97M-V": -2.6, "PBE0-D3(BJ)": -11.4, "r²SCAN-D4": -10.6, "LC-ωPBE-D3(BJ)": -4.7, "ωB97M-V in C-PCM": -5.8}, "energy_without_thermal_terms_by_ωB97M-V_kJ_per_mol": -58.3, "centre": "Si6", "centre's_charge": 1.95, "centre's_neighbours": [{"atoms": "Si6–O11", "group": "O(Si), which leaves", "length_ang": 1.626, "bond_order": 0.72, "charge": -1.0, "hydrogen_bonds_accepted": 1}, {"atoms": "Si6–O5", "group": "O(P)", "length_ang": 1.644, "bond_order": 0.67, "charge": -0.97, "hydrogen_bonds_accepted": 0, "angle_from_the_leaving_atom": 105}, {"atoms": "Si6–O7", "group": "O(Si)", "length_ang": 1.604, "bond_order": 0.76, "charge": -1.01, "hydrogen_bonds_accepted": 0, "angle_from_the_leaving_atom": 109}, {"atoms": "Si6–O9", "group": "O(Si)", "length_ang": 1.6, "bond_order": 0.76, "charge": -1.01, "hydrogen_bonds_accepted": 0, "angle_from_the_leaving_atom": 112}], "imaginary_modes_counted_as_real_per_cm": ["20i"]}, {"point": "saddle 1", "what": "Between the two ends of its descents, Si6–F13 forms and H29 moves from F13 to O14.", "unstable_mode_per_cm": "166i", "that_mode_mostly_changes": ["Si6–F13", "F13–H29"], "free_energy_at_25_C_kJ_per_mol": {"ωB97M-V": 31.4, "PBE0-D3(BJ)": 31.3, "r²SCAN-D4": 19.9, "LC-ωPBE-D3(BJ)": 34.6, "ωB97M-V in C-PCM": 36.7}, "energy_without_thermal_terms_by_ωB97M-V_kJ_per_mol": -39.5, "centre": "Si6", "centre's_charge": 1.9, "centre's_neighbours": [{"atoms": "Si6–O11", "group": "O(Si), which leaves", "length_ang": 1.691, "bond_order": 0.61, "charge": -1.01, "hydrogen_bonds_accepted": 1}, {"atoms": "Si6–O5", "group": "O(P)", "length_ang": 1.67, "bond_order": 0.62, "charge": -0.96, "hydrogen_bonds_accepted": 0, "angle_from_the_leaving_atom": 98}, {"atoms": "Si6–O7", "group": "O(Si)", "length_ang": 1.63, "bond_order": 0.73, "charge": -1.0, "hydrogen_bonds_accepted": 0, "angle_from_the_leaving_atom": 97}, {"atoms": "Si6–O9", "group": "O(Si)", "length_ang": 1.628, "bond_order": 0.74, "charge": -1.0, "hydrogen_bonds_accepted": 0, "angle_from_the_leaving_atom": 97}, {"atoms": "Si6–F13", "group": "F", "length_ang": 2.091, "bond_order": 0.25, "charge": -0.59, "hydrogen_bonds_accepted": 1, "angle_from_the_leaving_atom": 179}], "other_changing_bonds": [{"atoms": "F13–H29", "length_ang": 1.34, "bond_order": 0.24}, {"atoms": "O14–H29", "length_ang": 1.066, "bond_order": 0.58}]}, {"point": "intermediate 1", "what": "an adduct", "molecules": "Si₄H₁₁PO₇F⁻ + H₃O⁺ + 2 H₂O", "free_energy_at_25_C_kJ_per_mol": {"PBE0-D3(BJ)": 6.1, "r²SCAN-D4": -3.1, "LC-ωPBE-D3(BJ)": 9.3, "ωB97M-V in C-PCM": 12.8}, "energy_without_thermal_terms_by_ωB97M-V_kJ_per_mol": -63.3, "centre": "Si6", "centre's_charge": 1.9, "centre's_neighbours": [{"atoms": "Si6–O11", "group": "O(Si), which leaves", "length_ang": 1.667, "bond_order": 0.67, "charge": -0.99, "hydrogen_bonds_accepted": 1}, {"atoms": "Si6–O5", "group": "O(P)", "length_ang": 1.779, "bond_order": 0.51, "charge": -0.97, "hydrogen_bonds_accepted": 0, "angle_from_the_leaving_atom": 91}, {"atoms": "Si6–O7", "group": "O(Si)", "length_ang": 1.669, "bond_order": 0.67, "charge": -0.99, "hydrogen_bonds_accepted": 1, "angle_from_the_leaving_atom": 119}, {"atoms": "Si6–O9", "group": "O(Si)", "length_ang": 1.675, "bond_order": 0.67, "charge": -0.99, "hydrogen_bonds_accepted": 1, "angle_from_the_leaving_atom": 119}, {"atoms": "Si6–F13", "group": "F", "length_ang": 1.746, "bond_order": 0.46, "charge": -0.61, "hydrogen_bonds_accepted": 0, "angle_from_the_leaving_atom": 90}]}, {"point": "saddle 2", "what": "Between the two ends of its descents, H28 moves from O15 to O11.", "unstable_mode_per_cm": "544i", "that_mode_mostly_changes": ["O11–H28", "O15–H28"], "free_energy_at_25_C_kJ_per_mol": {"ωB97M-V": 19.1, "PBE0-D3(BJ)": 18.1, "r²SCAN-D4": 7.9, "LC-ωPBE-D3(BJ)": 20.9, "ωB97M-V in C-PCM": 26.1}, "energy_without_thermal_terms_by_ωB97M-V_kJ_per_mol": -47.8, "centre": "Si6", "centre's_charge": 1.91, "centre's_neighbours": [{"atoms": "Si6–O11", "group": "OH(Si), which leaves", "length_ang": 1.824, "bond_order": 0.46, "charge": -0.91, "hydrogen_bonds_accepted": 0}, {"atoms": "Si6–O5", "group": "O(P)", "length_ang": 1.678, "bond_order": 0.62, "charge": -0.97, "hydrogen_bonds_accepted": 0, "angle_from_the_leaving_atom": 89}, {"atoms": "Si6–O7", "group": "O(Si)", "length_ang": 1.646, "bond_order": 0.7, "charge": -1.0, "hydrogen_bonds_accepted": 0, "angle_from_the_leaving_atom": 88}, {"atoms": "Si6–O9", "group": "O(Si)", "length_ang": 1.643, "bond_order": 0.71, "charge": -1.01, "hydrogen_bonds_accepted": 0, "angle_from_the_leaving_atom": 91}, {"atoms": "Si6–F13", "group": "F", "length_ang": 1.743, "bond_order": 0.47, "charge": -0.59, "hydrogen_bonds_accepted": 1, "angle_from_the_leaving_atom": 178}], "other_changing_bonds": [{"atoms": "O11–H28", "length_ang": 1.209, "bond_order": 0.41}, {"atoms": "O15–H28", "length_ang": 1.211, "bond_order": 0.42}]}, {"point": "intermediate 2", "what": "an adduct", "molecules": "Si₄H₁₂PO₇F + 3 H₂O", "free_energy_at_25_C_kJ_per_mol": {"ωB97M-V": 17.8, "PBE0-D3(BJ)": 19.8, "r²SCAN-D4": 11.6, "LC-ωPBE-D3(BJ)": 21.5, "ωB97M-V in C-PCM": 22.1}, "energy_without_thermal_terms_by_ωB97M-V_kJ_per_mol": -51.9, "centre": "Si6", "centre's_charge": 1.92, "centre's_neighbours": [{"atoms": "Si6–O11", "group": "OH(Si), which leaves", "length_ang": 1.882, "bond_order": 0.4, "charge": -0.85, "hydrogen_bonds_accepted": 0}, {"atoms": "Si6–O5", "group": "O(P)", "length_ang": 1.668, "bond_order": 0.64, "charge": -0.97, "hydrogen_bonds_accepted": 0, "angle_from_the_leaving_atom": 88}, {"atoms": "Si6–O7", "group": "O(Si)", "length_ang": 1.641, "bond_order": 0.7, "charge": -1.0, "hydrogen_bonds_accepted": 0, "angle_from_the_leaving_atom": 85}, {"atoms": "Si6–O9", "group": "O(Si)", "length_ang": 1.636, "bond_order": 0.72, "charge": -1.01, "hydrogen_bonds_accepted": 0, "angle_from_the_leaving_atom": 89}, {"atoms": "Si6–F13", "group": "F", "length_ang": 1.721, "bond_order": 0.49, "charge": -0.59, "hydrogen_bonds_accepted": 1, "angle_from_the_leaving_atom": 177}]}, {"point": "saddle 3", "what": "Between the two ends of its descents, Si6–O11 breaks.", "unstable_mode_per_cm": "81i", "that_mode_mostly_changes": ["Si6–O11"], "free_energy_at_25_C_kJ_per_mol": {"ωB97M-V": 23.2, "PBE0-D3(BJ)": 25.3, "r²SCAN-D4": 19.4, "LC-ωPBE-D3(BJ)": 28.5, "ωB97M-V in C-PCM": 24.2}, "energy_without_thermal_terms_by_ωB97M-V_kJ_per_mol": -46.7, "centre": "Si6", "centre's_charge": 1.95, "centre's_neighbours": [{"atoms": "Si6–O11", "group": "OH(Si), which leaves", "length_ang": 2.187, "bond_order": 0.24, "charge": -0.85, "hydrogen_bonds_accepted": 0}, {"atoms": "Si6–O5", "group": "O(P)", "length_ang": 1.648, "bond_order": 0.67, "charge": -0.96, "hydrogen_bonds_accepted": 0, "angle_from_the_leaving_atom": 84}, {"atoms": "Si6–O7", "group": "O(Si)", "length_ang": 1.62, "bond_order": 0.73, "charge": -1.0, "hydrogen_bonds_accepted": 0, "angle_from_the_leaving_atom": 80}, {"atoms": "Si6–O9", "group": "O(Si)", "length_ang": 1.614, "bond_order": 0.76, "charge": -1.0, "hydrogen_bonds_accepted": 0, "angle_from_the_leaving_atom": 85}, {"atoms": "Si6–F13", "group": "F", "length_ang": 1.664, "bond_order": 0.54, "charge": -0.59, "hydrogen_bonds_accepted": 1, "angle_from_the_leaving_atom": 178}]}, {"point": "the products' complex", "molecules": "Si₃H₈PO₆F + SiH₄O + 3 H₂O", "free_energy_at_25_C_kJ_per_mol": {"ωB97M-V": -11.4, "PBE0-D3(BJ)": -17.7, "r²SCAN-D4": -20.7, "LC-ωPBE-D3(BJ)": -10.5, "ωB97M-V in C-PCM": -10.1}, "energy_without_thermal_terms_by_ωB97M-V_kJ_per_mol": -74.3, "centre": "Si6", "centre's_charge": 2.02, "centre's_neighbours": [{"atoms": "Si6–O11", "group": "OH(Si), which leaves", "length_ang": 3.645, "bond_order": 0, "charge": -0.89, "hydrogen_bonds_accepted": 1}, {"atoms": "Si6–O5", "group": "O(P)", "length_ang": 1.636, "bond_order": 0.69, "charge": -0.97, "hydrogen_bonds_accepted": 0}, {"atoms": "Si6–O7", "group": "O(Si)", "length_ang": 1.594, "bond_order": 0.78, "charge": -1.01, "hydrogen_bonds_accepted": 0}, {"atoms": "Si6–O9", "group": "O(Si)", "length_ang": 1.598, "bond_order": 0.77, "charge": -1.01, "hydrogen_bonds_accepted": 0}, {"atoms": "Si6–F13", "group": "F", "length_ang": 1.599, "bond_order": 0.64, "charge": -0.57, "hydrogen_bonds_accepted": 0}]}], "barrier": {"at_25_C_kJ_per_mol": {"ωB97M-V": 34.0, "PBE0-D3(BJ)": 42.6, "r²SCAN-D4": 30.5, "LC-ωPBE-D3(BJ)": 39.4, "ωB97M-V in C-PCM": 42.5}, "range_over_the_methods_kJ_per_mol": 12.1, "that_range_as_percent_of_ωB97M-V's_barrier": 36, "by_ωB97M-V_it_runs": "from the reactants' complex to saddle 1", "its_parts_by_ωB97M-V_kJ_per_mol": {"energy_in_a_vacuum": -7.9, "the_continuum": 26.7, "zero_point_energy": 5.0, "thermal_enthalpy": -7.0, "minus_T_times_entropy": 17.2}, "the_same_rise_by_the_structures'_B3LYP-D4_kJ_per_mol": 50.3}, "rates": [{"celsius": 25, "barrier_by_ωB97M-V_kJ_per_mol": 34.0, "log10_of_the_rate_per_second_with_1_mol_per_L_of_etchant": {"ωB97M-V": 6.8, "PBE0-D3(BJ)": 5.3, "r²SCAN-D4": 7.4, "LC-ωPBE-D3(BJ)": 5.9, "ωB97M-V in C-PCM": 5.3}, "log10_of_the_dilute_rate_constant_from_the_separate_reactants_by_ωB97M-V_L_per_mol_s": 7.3}, {"celsius": 80, "barrier_by_ωB97M-V_kJ_per_mol": 43.6, "log10_of_the_rate_per_second_with_1_mol_per_L_of_etchant": {"ωB97M-V": 6.4, "PBE0-D3(BJ)": 6.2, "r²SCAN-D4": 8.0, "LC-ωPBE-D3(BJ)": 5.9, "ωB97M-V in C-PCM": 5.6}}], "net_reaction": {"about": "That bond's reaction with the neutral reagent, between separate molecules in the continuum with no explicit water, each at 1 mol/L but for water, which is pure. Against eight measured equilibria, ωB97M-V's net reactions are 28 kJ/mol (109%) too favourable for the four in which HF replaces a borate's OH, and 6 (47%) off on average for the rest. Against the NBS tables (Wagman et al., J. Phys. Chem. Ref. Data 11, Suppl. 2, 1982), ωB97M-V in SMD hydrates a lone HF 14 kJ/mol (43%) too weakly, and a water 4 kJ/mol (16%) too strongly, which by itself makes the side with HF too high.", "smiles": "F + O=P(O)(O)O[Si](O[SiH3])(O[SiH3])O[SiH3] >> O=P(O)(O)O[Si](F)(O[SiH3])O[SiH3] + O[SiH3]", "free_energy_at_25_C_kJ_per_mol": {"ωB97M-V": -23.6, "PBE0-D3(BJ)": -21.7, "r²SCAN-D4": -27.0, "LC-ωPBE-D3(BJ)": -19.0, "CCSD(T)": -23.1, "ωB97M-V in C-PCM": -20.6}, "energy_without_thermal_terms_by_ωB97M-V_kJ_per_mol": -15.3}, "other_saddles_or_held_points": {"about": "These are the structures' own B3LYP-D4 energies, with no thermal terms, above the reactants' complex. None is on the paths above.", "list": [{"between": ["the products' complex", "intermediate 1"], "is_a_saddle": true, "energy_kJ_per_mol": 41.4, "changing_bonds_ang": ["O–H 1.39", "O–H 1.25", "Si–O 1.90", "O–H 1.17", "O–H 1.08"]}]}, "starts_in_the_search": 10567, "series": ["Si(OSiH₃)₂R–OSiH₃, in which what changes is the group R on the centre", "Si(OPO(OH)₂)(OSiH₃)₂–OSiH₃ with each etchant"], "structures_ang": {"the separate cluster": ["O 1.586 0.119 -1.741", "P 0.294 0.840 -2.313", "O -0.358 -0.110 -3.392", "O 0.498 2.179 -2.879", "O -0.641 0.775 -1.058", "Si -0.446 0.424 0.556", "O -1.804 0.864 1.280", "Si -3.263 0.453 1.939", "O -0.187 -1.156 0.706", "Si 0.298 -2.589 0.040", "O 0.787 1.284 1.123", "Si 2.431 1.414 1.262", "H -0.530 -1.027 -3.108", "H 2.381 0.144 -2.303", "H -3.384 1.135 3.246", "H -4.337 0.903 1.026", "H -3.325 -1.017 2.117", "H -0.095 -2.618 -1.389", "H 1.767 -2.717 0.167", "H -0.378 -3.677 0.780", "H 2.941 2.296 0.190", "H 2.716 2.009 2.587", "H 3.048 0.072 1.163"], "the reactants' complex": ["O -1.205 -2.389 0.014", "P -0.815 -1.721 -1.336", "O -2.031 -1.436 -2.148", "O 0.189 -2.603 -2.123", "O -0.002 -0.415 -0.976", "Si -0.212 0.989 -0.146", "O -0.590 2.169 -1.164", "Si -1.680 3.241 -1.793", "O -1.348 0.801 0.964", "Si -2.260 0.117 2.154", "O 1.238 1.304 0.518", "Si 2.132 2.671 0.872", "F -3.584 0.441 -1.797", "O 2.594 -1.174 0.947", "O 2.573 -2.729 -1.288", "O 0.577 -2.801 1.766", "H -2.966 -0.316 -1.933", "H 1.169 -2.653 -1.777", "H -1.004 4.556 -1.873", "H -2.862 3.336 -0.908", "H -2.070 2.796 -3.148", "H -3.431 -0.548 1.544", "H -1.446 -0.861 2.911", "H -2.707 1.204 3.055", "H 1.290 3.614 1.643", "H 3.286 2.215 1.674", "H 2.583 3.299 -0.389", "H 0.230 -2.490 2.617", "H 1.341 -2.205 1.559", "H 3.400 -1.063 1.474", "H 2.221 -0.278 0.825", "H 3.188 -2.383 -1.953", "H -0.460 -2.560 0.718", "H 2.661 -2.130 -0.504"], "saddle 1": ["O 1.506 2.744 -0.421", "P 1.261 1.385 -1.142", "O 2.460 0.416 -0.863", "O 1.096 1.597 -2.609", "O -0.015 0.762 -0.495", "Si -0.646 -0.622 0.195", "O -2.229 -0.533 0.574", "Si -3.687 -0.537 -0.210", "O 0.153 -2.004 -0.124", "Si 0.426 -2.978 -1.434", "O -0.046 -0.392 1.759", "Si -0.774 0.179 3.128", "F -1.416 -0.939 -1.723", "O -0.938 0.489 -3.597", "O 2.651 -0.126 1.677", "O 2.149 2.561 2.056", "H 2.637 0.180 0.108", "H -0.099 1.004 -3.264", "H -3.770 0.553 -1.209", "H -4.699 -0.292 0.846", "H -3.965 -1.846 -0.840", "H 0.958 -2.210 -2.582", "H 1.456 -3.950 -0.994", "H -0.792 -3.722 -1.823", "H -1.773 -0.787 3.645", "H 0.297 0.357 4.135", "H -1.436 1.482 2.878", "H 1.716 -0.403 1.839", "H -1.198 -0.148 -2.783", "H -1.657 1.134 -3.722", "H 2.493 1.641 2.106", "H 3.223 -0.831 2.017", "H 1.761 2.703 0.576", "H 2.894 3.134 2.297"], "intermediate 1": ["O -2.254 0.182 2.651", "P -2.153 -0.256 1.223", "O -2.206 -1.835 1.119", "O -3.392 0.303 0.442", "O -0.877 0.196 0.501", "Si 0.505 -0.388 -0.455", "O 1.528 0.487 0.532", "Si 3.188 0.470 0.663", "O 0.109 -1.981 -0.122", "Si 0.865 -3.404 -0.554", "O -0.109 0.329 -1.828", "Si 0.625 0.676 -3.281", "F 1.888 -0.951 -1.360", "O -2.889 0.304 -2.089", "O -0.979 2.111 3.571", "O 0.570 2.770 1.723", "H -1.380 -2.161 0.667", "H -3.279 0.275 -0.573", "H 3.500 1.332 1.827", "H 3.832 1.034 -0.545", "H 3.682 -0.901 0.920", "H 2.232 -3.471 0.006", "H 0.034 -4.475 0.044", "H 0.894 -3.569 -2.024", "H 1.880 1.432 -3.066", "H 0.892 -0.555 -4.058", "H -0.340 1.519 -4.023", "H 0.837 1.937 1.262", "H -3.113 -0.528 -2.534", "H -1.905 0.311 -2.034", "H -0.315 2.410 2.803", "H -0.448 1.812 4.330", "H 0.099 3.298 1.058", "H -1.521 1.286 3.202"], "saddle 2": ["O 2.137 2.580 -0.206", "P 1.297 1.751 -1.110", "O 2.051 0.488 -1.680", "O 0.806 2.532 -2.365", "O 0.016 1.228 -0.386", "Si -0.730 -0.162 0.187", "O -2.237 -0.061 0.842", "Si -3.798 -0.225 0.327", "O 0.121 -1.566 0.124", "Si 0.265 -2.818 -0.943", "O -0.064 0.195 1.847", "Si -0.953 0.202 3.267", "F -1.412 -0.443 -1.393", "O 3.516 -0.779 0.164", "O 2.261 0.862 1.918", "O -1.215 1.359 -3.436", "H 2.615 -0.013 -1.021", "H -0.003 2.115 -2.841", "H -4.125 0.802 -0.690", "H -4.655 -0.032 1.519", "H -4.027 -1.577 -0.234", "H 0.752 -2.353 -2.262", "H 1.256 -3.754 -0.362", "H -1.032 -3.515 -1.108", "H -1.648 -1.088 3.462", "H 0.059 0.383 4.336", "H -1.909 1.329 3.312", "H 1.103 0.509 1.905", "H 4.473 -0.636 0.075", "H 3.405 -1.741 0.231", "H 2.782 0.167 1.435", "H 2.302 1.645 1.305", "H -2.003 1.924 -3.473", "H -1.408 0.688 -2.745"], "intermediate 2": ["O 2.071 2.652 -0.172", "P 1.253 1.800 -1.070", "O 2.014 0.539 -1.626", "O 0.758 2.567 -2.334", "O -0.033 1.266 -0.351", "Si -0.780 -0.137 0.157", "O -2.274 -0.050 0.829", "Si -3.849 -0.220 0.349", "O 0.106 -1.512 0.148", "Si 0.313 -2.797 -0.871", "O -0.148 0.231 1.892", "Si -1.096 0.268 3.293", "F -1.430 -0.425 -1.411", "O 3.529 -0.720 0.149", "O 2.263 0.901 2.021", "O -1.177 1.337 -3.501", "H 2.593 0.044 -0.970", "H 0.006 2.104 -2.856", "H -4.677 -0.037 1.562", "H -4.075 -1.571 -0.214", "H -4.195 0.811 -0.656", "H 0.794 -2.354 -2.200", "H 1.331 -3.672 -0.246", "H -0.959 -3.542 -1.024", "H -1.787 -1.023 3.468", "H -0.111 0.471 4.380", "H -2.045 1.398 3.259", "H 0.874 0.487 1.972", "H 4.477 -0.542 0.039", "H 3.454 -1.687 0.188", "H 2.773 0.226 1.517", "H 2.286 1.684 1.424", "H -1.357 0.634 -2.841", "H -0.903 0.869 -4.306"], "saddle 3": ["O 0.917 2.734 -1.632", "P 0.892 1.274 -1.882", "O 2.164 0.494 -1.384", "O 0.787 0.950 -3.401", "O -0.341 0.604 -1.169", "Si -0.888 -0.769 -0.440", "O -2.237 -0.611 0.443", "Si -3.866 -0.901 0.356", "O 0.170 -1.958 -0.169", "Si 1.081 -2.685 1.004", "O -0.046 0.116 1.374", "Si -0.995 0.650 2.650", "F -1.587 -1.428 -1.799", "O 0.057 -1.421 -4.065", "O 2.403 1.040 1.173", "O 1.944 3.623 0.755", "H 2.387 0.644 -0.413", "H 0.540 -0.008 -3.671", "H -4.451 -0.139 -0.770", "H -4.445 -0.447 1.639", "H -4.106 -2.351 0.169", "H 1.455 -4.017 0.480", "H 2.302 -1.895 1.272", "H 0.290 -2.838 2.246", "H -1.968 1.666 2.198", "H -1.685 -0.499 3.271", "H -0.059 1.262 3.623", "H 0.902 0.447 1.347", "H -0.584 -1.649 -3.364", "H 0.766 -2.079 -3.986", "H 3.117 0.784 1.775", "H 2.333 2.037 1.173", "H 1.523 3.395 -0.110", "H 1.226 3.977 1.302"], "the products' complex": ["O 2.708 -1.311 -1.546", "P 1.606 -1.156 -0.473", "O 1.969 -2.226 0.593", "O 1.409 0.228 0.055", "O 0.256 -1.658 -1.146", "Si -1.311 -1.213 -1.292", "O -2.191 -1.829 -0.113", "Si -3.194 -1.726 1.198", "O -1.469 0.371 -1.420", "Si -0.873 1.862 -1.832", "O -0.497 0.306 1.920", "Si -1.346 1.617 2.467", "F -1.777 -1.901 -2.658", "O 3.109 0.671 -3.047", "O 0.516 -2.101 2.683", "O 2.826 2.348 -0.950", "H 1.377 -2.220 1.443", "H 0.212 0.411 1.233", "H -4.388 -2.552 0.912", "H -2.484 -2.252 2.383", "H -3.594 -0.318 1.409", "H -0.470 2.581 -0.607", "H 0.279 1.694 -2.745", "H -1.963 2.594 -2.514", "H -2.281 2.125 1.435", "H -2.112 1.151 3.645", "H -0.425 2.714 2.858", "H 2.337 1.635 -0.476", "H 2.355 0.824 -3.640", "H 2.848 -0.509 -2.204", "H -0.170 -2.786 2.709", "H 0.033 -1.249 2.539", "H 3.060 1.400 -2.371", "H 3.646 2.474 -0.448"]}, "run_times": ["search by a learned potential (OrbMol-v2) plus a model of solvation (34 atoms): 709 s on 32 vCPUs (AMD EPYC).", "convergence of saddles, with the descents to their ends, by B3LYP-D4 in C-PCM water, in PySCF, 4 runs (34 atoms): 1,190 to 1,849 s each on 16 vCPUs (AMD EPYC, Intel Xeon).", "relaxation of the lowest candidates by B3LYP-D4 in C-PCM water, in PySCF, 4 runs (34 atoms): 658 to 942 s each on 16 vCPUs (AMD EPYC).", "vibrations by B3LYP-D4 in C-PCM water, in PySCF, 14 runs (34 atoms): 579 to 1,204 s each on 32 vCPUs (AMD EPYC, Intel Xeon).", "search by a learned potential (OrbMol-v2) plus a model of solvation, 3 runs (11 to 23 atoms): 234 to 487 s each on 16 vCPUs (AMD EPYC).", "relaxation of the lowest candidates by B3LYP-D4 in C-PCM water, in PySCF, 2 runs (19 to 23 atoms): 430 to 603 s each on 8 vCPUs (AMD EPYC).", "vibrations by B3LYP-D4 in C-PCM water, in PySCF, 2 runs (19 to 23 atoms): 484 to 815 s each on 16 vCPUs (AMD EPYC).", "relaxation of the lowest candidates by B3LYP-D4 in C-PCM water, in PySCF, 3 runs (2 to 11 atoms): 12 to 117 s each on 4 vCPUs (AMD EPYC).", "vibrations by B3LYP-D4 in C-PCM water, in PySCF, 3 runs (2 to 11 atoms): 7 to 113 s each on 4 vCPUs (AMD EPYC).", "search by a learned potential (OrbMol-v2) plus a model of solvation, 2 runs (2 to 6 atoms): 11 to 18 s each on 4 vCPUs (AMD EPYC).", "def2-TZVPD single points in PySCF, in four functionals in SMD water, and in ωB97M-V also in C-PCM and a vacuum, 7 runs (34 atoms): 1,137 to 1,681 s each on 8 vCPUs (AMD EPYC, Intel Xeon).", "def2-TZVPD single points in PySCF, in four functionals in SMD water, and in ωB97M-V also in C-PCM and a vacuum, 5 runs (2 to 23 atoms): 11 to 795 s each on 4 vCPUs (AMD EPYC)."]}